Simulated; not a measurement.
{"formula": "MnGa", "space_group": "P4/mmm", "property": "surface energy and work function", "of": {"face": "(1 0 0)", "termination": "half a plane of Mn, with Ga at 1.39 Å beneath it as cut"}, "method": {"name": "r²SCAN on a slab", "program": "dft", "known_error": "In our r²SCAN tests on four faces of Fe and Ni, work functions were 0.25 to 1.0 eV too low, and Fe's mean surface energy matched measurement; other magnets' are untested."}, "notes": ["The slab was started in the crystal's magnetic order, and no other was tried at the face.", "The surface stress is rough: in our test on one face of a metal, it went from 0.8 to 1.9 N/m with the mesh and the thickness.", "The moments are sizes, for each element's outermost atoms, however deep those lie. Each is within a sphere whose radius is about 0.4 of its atom's shortest bond, so a change in that bond at the face changes the value by that alone.", "The cut leaves half of one plane on each side, and a face that ends in a whole plane can have very different values.", "The cut breaks 39.4 Mn–Ga (2.68 Å), 9.8 Ga–Ga (2.78 Å) and 9.8 Mn–Mn (2.78 Å) bonds per nm², for the two new faces together.", "The slab is bare and stoichiometric. A learned potential (PET-OMat) chose its cut and starting positions, from which r²SCAN relaxed it. A reconstruction may have been missed, and no other thickness was tried.", "The remaining notes are on the crystal's structure and ground state.", "r²SCAN can give a metal moments that are too large, or that the real one lacks, and can choose the wrong order.", "r²SCAN's large moments on Mn made several metals' volumes over 5% too large in our tests."], "caution": "The crystal's structure or ground state is in some doubt; see the notes after the results.", "values": {"surface_energy_J_per_m2": 1.51, "work_function_eV": 3.99, "tensile_surface_stress_averaged_over_directions_N_per_m": 0.9, "outer_atoms_move_out_from_slab_middle_A": {"Mn": -0.13}, "moment_within_spheres_of_topmost_atoms_μB": {"Mn": 3.92}, "their_moment_within_spheres_in_the_crystal_μB": {"Mn": 3.44}}, "structure": {"cell": {"a": 2.78, "c": 3.654}, "sites": [["Mn", "1a", 0, 0, 0], ["Ga", "1d", 0.5, 0.5, 0.5]], "relaxed_in": "r²SCAN", "starting_structure": "a calculated one from the Materials Project", "slab": {"atoms": 16, "thickness_A": 11.1, "surface_cell": {"a": 2.78, "b": 7.31, "gamma": 90.0}}}, "ground_state": {"method": "r²SCAN", "program": "dft", "energy_above_hull_meV_per_atom": 0, "magnetic_order": "antiferromagnetic"}, "notes_on_the_results": {"notes": ["Another cut of this face gives 1.53 J/m², as the mean of its two sides.", "Another cut of this face gives 1.45 J/m².", "The remaining notes are on the crystal's structure and ground state.", "Against the structure on which the magnetic orders were first compared, the lowest one's relaxation strains the crystal by up to 3.6%."]}, "run_times": {"this_property": ["The learned potential PET-OMat, first guess at the structure, which DFT may not use (4 atoms): 9 s on 4 vCPUs (AMD EPYC).", "The learned potential PET-OMat, screening and relaxations of candidate slabs, 3 runs (at most 96 atoms): from 18 s (1 face) to 73 s (12 faces) on 16 vCPUs (Intel Xeon), summing to 1.9 min.", "r²SCAN relaxation in a fixed cell, 5 runs (spin-polarised, cell with vacuum): from 44 s (8 atoms, 169 k-points, 4 steps) to 2.5 min (16 atoms, 65 k-points, 5 steps) on 16 vCPUs (AMD EPYC), summing to 7.1 min.", "r²SCAN single point, 4 runs (spin-polarised, cell with vacuum): from 57 s to 87 s (both of those: 16 atoms, 160 k-points) on 16 vCPUs (AMD EPYC), summing to 4.7 min.", "r²SCAN single point, 4 runs (spin-polarised): from 48 s (4 atoms, 3,600 k-points) to 2.8 min (8 atoms, 400 k-points, cell with vacuum) on 4 vCPUs (Intel Xeon), summing to 6.1 min.", "Together these used 4.1 vCPU-hours.", "These runs were for 5 cuts of its faces together."]}}